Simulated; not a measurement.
{"formula": "MoSe1.879Te0.121", "space_group": "R3m", "property": "random alloy", "of": {"alloy": "Mo(Se1-xTex)2", "x": 0.061}, "method": {"name": "r²SCAN+rVV10 on a special quasirandom cell of 99 atoms, at 0 K and without the entropy of mixing; the gap is HSE06's without spin–orbit coupling, self-consistent on one k-point, plus what a dense mesh adds in the end members, and with degenerate band edges averaged", "program": "The DFT code, and icet 4.0 for the arrangement", "known_error": "In our tests on 150 semiconductors to which it gave 1 to 4 eV, HSE06 missed the measured gap by 0.3 eV on average, and was up to about 1 eV too narrow in ionic ones."}, "notes": ["A point with no name holds a band edge of an end member, and in the alloy may lie on a valley's slope.", "The gap with spin–orbit coupling is HSE06's, less the 0.02 eV that the coupling takes from the end members' gaps in r²SCAN+rVV10, in proportion.", "In our tests two codes' mixing energies differed by up to 1.3 meV per atom, which here would be 0.03 eV in the interaction parameter.", "The cell holds only 4 Te atoms, so it is a rough stand-in for a random alloy, above all for the bowing.", "The distances are means over each shared site's 3 nearest atoms.", "Te is spread evenly over 2 kinds of site, though real atoms may prefer one.", "The formation energy is relative to bcc Mo, trigonal Se and trigonal Te.", "Our list of phases has no other structure of this formula, so none was compared.", "Coordinates of k are in the reciprocal axes of the conventional cell."], "structure": {"cell": {"a": 3.321, "c": 19.798}, "sites": [["Mo", "3a", 0, 0, 0], [{"Se": 0.939, "Te": 0.061}, "3a", 0, 0, 0.2493], [{"Se": 0.939, "Te": 0.061}, "3a", 0, 0, 0.4175]], "relaxed_in": "r²SCAN+rVV10", "starting_structure": "one between the relaxed MoSe2 and MoTe2, both begun in the structure of MoSe2, which is a calculated one from the Open Quantum Materials Database"}, "values": {"band_gap_eV": 1.41, "band_gap_with_spin_orbit_eV": 1.39, "gap_type": "indirect", "valence_top_at": "zone-boundary point k = (0, 0, 1.5)", "conduction_bottom_at": "near k = (0.19, 0.19, 0)", "least_direct_gap_eV": 1.86, "gaps_to_the_conduction_edge_at_other_points_eV": {"near k = (0.33, 0.33, 0.25)": 1.51}, "bowing_at_this_x_eV": -0.12, "end_members_gaps_in_this_structure_eV": {"MoSe2": 1.41, "MoTe2": 1.27}, "mixing_energy_meV_per_atom": 3.9, "interaction_parameter_eV_per_shared_site": 0.102, "formation_energy_eV_per_atom": -0.723, "density_g_per_cm3": 6.84, "volume_Å3_per_atom": 21.01, "volume_above_vegards_law_percent": 0.4, "mean_nearest_neighbour_distances_Å": {"Mo–Se": 2.53, "Mo–Te": 2.7}}, "ground_state": {"method": "r²SCAN+rVV10", "program": "dft", "energy_above_hull_meV_per_atom": 4}, "notes_on_the_results": {"notes": ["The structure is the supercell's average, in MoSe2's symmetry, and the atoms lie up to 0.21 Å from its sites. A learned potential took the relaxation's first steps, and DFT finished it."]}, "run_times": {"this_property": ["r²SCAN+rVV10 single point, 4 runs (3 atoms): from 8 s to 21 s (both of those: 264 k-points) on 4 vCPUs, summing to 62 s.", "r²SCAN+rVV10 relaxation, 5 runs (3 atoms): from 15 s (196 k-points, 2 steps) to 78 s (196 k-points, 10 steps) on 4 vCPUs, summing to 4.1 min.", "r²SCAN+rVV10 relaxation (99 atoms, 2×2×2 k-mesh, 7 steps): 75 min on 16 vCPUs (Intel Xeon).", "r²SCAN+rVV10 single point with band energies, 7 runs (3 atoms): from 5 s (33 k-points, bands at 5 k-points) to 19 s (338 k-points, bands at 157 k-points) on 4 vCPUs, summing to 74 s.", "r²SCAN+rVV10 single point with band energies (99 atoms, 1 k-point, bands at 10 k-points): 17 min on 16 vCPUs (Intel Xeon).", "The learned potential PET-MAD, first guess at the structure, which DFT may not use (3 atoms): 12 s on 4 vCPUs (Intel Xeon).", "The learned potential PET-MAD, relaxations of the shaken end members, with the choice of their supercell (99 atoms): 35 s on 4 vCPUs (Intel Xeon).", "HSE06 single point with band energies, 4 runs (3 atoms, bands at 5 k-points): from 20 s (33 k-points) to 23 s (256 k-points) on 16 vCPUs (AMD EPYC), summing to 87 s.", "icet and the learned potential PET-MAD, search for a special quasirandom structure, and its relaxation to start DFT from (99 atoms): 34 s on 4 vCPUs (Intel Xeon).", "r²SCAN+rVV10+SOC single point with band energies, 2 runs (3 atoms, 33 k-points, bands at 5 k-points): 13 to 31 s each on 4 vCPUs.", "HSE06 single point with unfolded bands (99 atoms, 1 k-point, bands at 3 k-points): 55 min on 32 vCPUs (AMD EPYC).", "Together these used 54 vCPU-hours.", "Its runs, timed or not, include those on its pure end members."]}}